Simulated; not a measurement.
{"subject": "Diffusion of Ru in place of Ta, with one Ta vacancy, along the (11-21) twin boundary of TaN (WC type)", "series": ["Vacancies, alone or with a guest, diffusing along the (11-21) twin boundary of TaN (WC type), in which the moving element changes", "Diffusion of Ru in place of Ta, with one Ta vacancy, along grain boundaries of TaN (WC type), in which the boundary changes"], "method": "Plane-wave PAW r²SCAN, at a cutoff of 510 eV, with no spin–orbit coupling, zero-point energy, tunnelling or entropy. The periodic cell has 176 sites and one defect, 8.2 Å from its images. Its size is fixed, as are the atoms at its second boundary, 14.7 Å away. The perfect crystal's cell has 128 sites, and meshes that are about as dense. The perfect crystal's lowest form was also relaxed in r²SCAN in a cell of 432 sites. That changes its lowest energy by -0.22 eV in r²SCAN, and the segregation energies count from there. PBEsol and RPBE take r²SCAN's change. The perfect crystal's barriers are still the smaller cell's. A learned potential proposed the defect's forms and the hops between them, some of several atoms at once, within about 4.5 Å of the boundary. An optimiser of ours then relaxed on r²SCAN's forces the forms that might be lowest, and the forms and saddles of the lowest routes, aiming at 0.03 eV/Å, on 6 k-points and with a Gaussian smearing of 0.25 eV. Those runs had no spin. Hops in which atoms pass from site to site in a ring round the cell were left out. Each relaxed hop was traced from end to end, in steps that move no atom by more than about 1 Å, so a short one may have no points but its ends and its top. No frequencies were calculated. Each energy is a single point on 31 k-points, with a search for lower electronic states, extrapolated from a smearing of 0.15 eV. There the program solves a few k-points and interpolates to the rest, and the search's trials take a coarser mesh. The other methods are such single points on r²SCAN's deciding structures, on 31 k-points, scaled to their own volume of TaN: PBEsol (480 eV, lengths × 0.9954) and RPBE (480 eV, lengths × 1.0098). Lengths, charges and moments are r²SCAN's. A route is a chain of hops that carries Ru on without end, at least partly along the named direction, and its migration barrier is its highest point over that defect's lowest form. A guest and its vacancy or extra atom travel together, within about half the cell's width, so routes on which they part are left out. Of the host's atoms only Ta was sent from site to site, so forms and routes with antisites weren't sought, though any that turned up count. They could raise or lower the barrier. Each migration barrier counts from the lowest state in its own cell, so where the boundary binds the mover it can have a higher one than the crystal and still carry more.", "known_errors": "In random cases without a gap, a second search, twice as hard and on another potential, changed the easiest direction's value by 0.03 eV on average (2% of the mean value), and by over 0.1 eV in 4 of 32, and the other direction's by 0.02 eV on average (1% of the mean value), and by over 0.1 eV in 3 of 32. In tests, mostly of metals' grain boundaries, a new search in a cell of about twice the area changed the easiest direction's value by 0.15 eV on average (8% of the mean value), and by over 0.1 eV in 7 of 12, and the other direction's by 0.13 eV on average (6% of the mean value), and by over 0.1 eV in 3 of 11. One ordered boundary or interface at 0 K isn't a real one, which is more disordered and has many routes. ", "lab_check": "Too few measurements could be compared to pass or fail our migration barriers in conducting compounds. The mean error of r²SCAN was 1.56 eV for 3 loosely measured activation energies of guests in films of TiN (205% of their size, with all of ours too high). Such measurements disagree widely, and a film may have open gaps between its grains.", "clean_boundary": {"method": "r²SCAN", "crystal": "WC type", "disorientation_deg": 78.97, "energy_J_m2": 2.446, "excess_volume_A": 0.28, "roomiest_hole_radius_A": 1.85, "roomiest_hole_radius_in_the_bulk_A": 1.84, "repeat_in_coincidence_cells": 1, "found_by": "A search of 649 trials on interatomic potentials, ranked by the learned PET-MAD, varied the grains' slide, the boundary's number of atoms and its repeat, at the crystal's composition. r²SCAN relaxed the lowest candidates, and this is the lowest of those that ended soundly, or the simplest that ties with it."}, "doubts": ["Some of these results are doubtful; see the notes after them."], "in_the_perfect_crystal": [{"defect": "Ru in place of Ta, with one Ta vacancy", "searched": {"PET-MAD": {"starts": 41, "forms": 28, "paths": 444}, "r²SCAN": {"forms": 11, "paths": 3, "further_tops_looked_at": 1}}, "forms": [{"form": "A", "Ru": {"neighbours_A": {"N": [1.95, 1.95, 1.95]}, "next_atom_beyond_those_A": 3.25, "Voronoi_volume_A3": 14.8, "from_the_nearest_Ta_site_A": 1.44, "Bader_charge_e": 0.52}, "emptiest_Ta_site_before_it_was_emptied": {"neighbours_A": {"N": [2.23, 2.23, 2.23, 2.23, 2.23, 2.23]}, "next_atom_beyond_those_A": 2.88, "Voronoi_volume_A3": 10.8}, "nearest_atom_to_that_site_now_A": 1.44, "Ru_to_that_A": 1.44, "over_the_lowest_form_eV": {"r²SCAN": 0.0}}, {"form": "B", "Ru": {"neighbours_A": {"N": [2.16, 2.16, 2.17, 2.17]}, "next_atom_beyond_those_A": 2.6, "Voronoi_volume_A3": 11.7, "from_the_nearest_Ta_site_A": 0.28, "Bader_charge_e": 0.53, "moment_muB": 0.72}, "emptiest_Ta_site_before_it_was_emptied": {"neighbours_A": {"N": [2.23, 2.23, 2.23, 2.23, 2.23, 2.23]}, "next_atom_beyond_those_A": 2.88, "Voronoi_volume_A3": 10.8}, "nearest_atom_to_that_site_now_A": 2.29, "Ru_to_that_A": 2.7, "over_the_lowest_form_eV": {"r²SCAN": 0.69}}, {"form": "C", "Ru": {"neighbours_A": {"N": [2.17, 2.17, 2.18, 2.18]}, "next_atom_beyond_those_A": 2.58, "Voronoi_volume_A3": 11.4, "from_the_nearest_Ta_site_A": 0.32, "Bader_charge_e": 0.42, "moment_muB": 0.3}, "emptiest_Ta_site_before_it_was_emptied": {"neighbours_A": {"N": [2.23, 2.23, 2.23, 2.23, 2.23, 2.23]}, "next_atom_beyond_those_A": 2.88, "Voronoi_volume_A3": 10.8}, "nearest_atom_to_that_site_now_A": 2.31, "Ru_to_that_A": 3.23, "over_the_lowest_form_eV": {"r²SCAN": 0.71}}], "main_hops": [{"hop": 1, "between_forms": ["B", "B"], "atoms_that_move_A": [["Ru", 2.46]], "Ru_at_the_top": {"neighbours_A": {"N": [1.89, 1.89]}, "next_atom_beyond_those_A": 2.52, "Voronoi_volume_A3": 13.6, "Bader_charge_e": 0.58, "moment_muB": 0.91}, "top_over_its_two_ends_eV": {"r²SCAN": [2.52, 2.52]}, "top_over_the_lowest_form_eV": {"r²SCAN": 3.2}}, {"hop": 2, "between_forms": ["C", "C"], "atoms_that_move_A": [["Ta", 2.6]], "Ta_at_the_top": {"neighbours_A": {"N": [1.93, 1.93]}, "next_atom_beyond_those_A": 2.54, "Voronoi_volume_A3": 12.9, "Bader_charge_e": 2.06, "moment_muB": -0.04}, "top_over_its_two_ends_eV": {"r²SCAN": [2.86, 2.86]}, "top_over_the_lowest_form_eV": {"r²SCAN": 3.57}}], "lowest_route_in_any_direction": {"hops_in_a_repeat": 4, "repeat_A": 2.94, "highest_hop": 2, "migration_barrier_eV": {"r²SCAN": 3.57, "PBEsol": 3.88, "RPBE": 3.59}}}], "at_the_boundary": [{"defect": "Ru in place of Ta, with one Ta vacancy", "searched": {"PET-MAD": {"starts": 89, "forms": 79, "paths": 620}, "r²SCAN": {"forms": 26, "paths": 10, "further_tops_looked_at": 13}}, "forms": [{"form": "A", "Ru": {"height_A": 0.98, "neighbours_A": {"N": [2.11, 2.12, 2.14, 2.34]}, "next_atom_beyond_those_A": 2.71, "Voronoi_volume_A3": 11.9, "from_the_nearest_Ta_site_A": 0.21, "Bader_charge_e": 0.3}, "emptiest_Ta_site_before_it_was_emptied": {"height_A": 2.08, "neighbours_A": {"N": [2.17, 2.23, 2.23, 2.24, 2.25, 2.4]}, "next_atom_beyond_those_A": 2.86, "Voronoi_volume_A3": 11.1}, "nearest_atom_to_that_site_now_A": 2.22, "Ru_to_that_A": 3.91, "over_the_lowest_form_eV": {"r²SCAN": 0.0}}, {"form": "B", "Ru": {"height_A": 1.01, "neighbours_A": {"N": [2.15, 2.16, 2.17, 2.24]}, "next_atom_beyond_those_A": 2.61, "Voronoi_volume_A3": 12.9, "from_the_nearest_Ta_site_A": 0.19, "Bader_charge_e": 0.42}, "emptiest_Ta_site_before_it_was_emptied": {"height_A": 0.83, "neighbours_A": {"N": [2.11, 2.2, 2.21, 2.23, 2.39]}, "next_atom_beyond_those_A": 2.73, "Voronoi_volume_A3": 11.6}, "nearest_atom_to_that_site_now_A": 2.24, "Ru_to_that_A": 2.87, "over_the_lowest_form_eV": {"r²SCAN": 0.29}}, {"form": "C", "Ru": {"height_A": 0.93, "neighbours_A": {"N": [2.13, 2.17, 2.19, 2.25, 2.37]}, "next_atom_beyond_those_A": 2.64, "Voronoi_volume_A3": 11.4, "from_the_nearest_Ta_site_A": 0.15, "Bader_charge_e": 0.37, "moment_muB": 0.03}, "emptiest_Ta_site_before_it_was_emptied": {"height_A": 0.83, "neighbours_A": {"N": [2.11, 2.2, 2.21, 2.23, 2.39]}, "next_atom_beyond_those_A": 2.73, "Voronoi_volume_A3": 11.6}, "nearest_atom_to_that_site_now_A": 2.26, "Ru_to_that_A": 4.11, "over_the_lowest_form_eV": {"r²SCAN": 0.35}}, {"form": "D", "Ru": {"height_A": 0.97, "neighbours_A": {"N": [2.14, 2.16, 2.17, 2.31, 2.51], "Ta": [2.64]}, "next_atom_beyond_those_A": 2.74, "Voronoi_volume_A3": 11.6, "from_the_nearest_Ta_site_A": 0.19, "Bader_charge_e": 0.31, "moment_muB": -0.02}, "emptiest_Ta_site_before_it_was_emptied": {"height_A": 0.83, "neighbours_A": {"N": [2.11, 2.2, 2.21, 2.23, 2.39]}, "next_atom_beyond_those_A": 2.73, "Voronoi_volume_A3": 11.6}, "nearest_atom_to_that_site_now_A": 2.19, "Ru_to_that_A": 3.53, "over_the_lowest_form_eV": {"r²SCAN": 0.48}}, {"form": "E", "Ru": {"height_A": 0.51, "neighbours_A": {"N": [1.92, 1.97]}, "next_atom_beyond_those_A": 2.33, "Voronoi_volume_A3": 14.0, "from_the_nearest_Ta_site_A": 1.18, "Bader_charge_e": 0.16, "moment_muB": 0.01}, "emptiest_Ta_site_before_it_was_emptied": {"height_A": 0.83, "neighbours_A": {"N": [2.11, 2.2, 2.21, 2.23, 2.39]}, "next_atom_beyond_those_A": 2.73, "Voronoi_volume_A3": 11.6}, "nearest_atom_to_that_site_now_A": 2.23, "Ru_to_that_A": 2.55, "over_the_lowest_form_eV": {"r²SCAN": 0.77}}, {"form": "F", "Ru": {"height_A": 0.2, "neighbours_A": {"N": [2.12, 2.12, 2.17, 2.21]}, "next_atom_beyond_those_A": 2.65, "Voronoi_volume_A3": 12.5, "from_the_nearest_Ta_site_A": 0.91, "Bader_charge_e": 0.37, "moment_muB": 0.07}, "emptiest_Ta_site_before_it_was_emptied": {"height_A": 0.83, "neighbours_A": {"N": [2.11, 2.2, 2.21, 2.23, 2.39]}, "next_atom_beyond_those_A": 2.73, "Voronoi_volume_A3": 11.6}, "nearest_atom_to_that_site_now_A": 2.24, "Ru_to_that_A": 2.88, "over_the_lowest_form_eV": {"r²SCAN": 1.25}}], "main_hops": [{"hop": 1, "between_forms": ["F", "E"], "atoms_that_move_A": [["Ru", 1.72]], "Ru_at_the_top": {"height_A": 0.14, "neighbours_A": {"N": [1.94, 1.99, 2.0]}, "next_atom_beyond_those_A": 2.67, "Voronoi_volume_A3": 14.4, "Bader_charge_e": 0.33, "moment_muB": 0.65}, "top_over_its_two_ends_eV": {"r²SCAN": [0.46, 0.94]}, "top_over_the_lowest_form_eV": {"r²SCAN": 1.71}}, {"hop": 2, "between_forms": ["one that isn't listed", "one that isn't listed"], "atoms_that_move_A": [["Ta", 2.5]], "Ta_at_the_top": {"height_A": 0.02, "neighbours_A": {"N": [2.09, 2.11, 2.26]}, "next_atom_beyond_those_A": 2.49, "Voronoi_volume_A3": 13.5, "Bader_charge_e": 1.89, "moment_muB": -0.0}, "top_over_the_lowest_form_eV": {"r²SCAN": 2.28}}, {"hop": 3, "between_forms": ["C", "D"], "atoms_that_move_A": [["Ta", 3.68]], "Ta_at_the_top": {"height_A": 0.42, "neighbours_A": {"N": [1.94, 1.99, 2.13]}, "next_atom_beyond_those_A": 2.71, "Voronoi_volume_A3": 14.1, "Bader_charge_e": 1.48, "moment_muB": 0.0}, "top_over_its_two_ends_eV": {"r²SCAN": [1.99, 1.86]}, "top_over_the_lowest_form_eV": {"r²SCAN": 2.33}}, {"hop": 4, "between_forms": ["D", "one that isn't listed"], "atoms_that_move_A": [["Ta", 3.53]], "Ta_at_the_top": {"height_A": 0.44, "neighbours_A": {"N": [1.92, 1.97, 2.13]}, "next_atom_beyond_those_A": 2.72, "Voronoi_volume_A3": 13.9, "Bader_charge_e": 1.54}, "top_over_the_lowest_form_eV": {"r²SCAN": 2.34}}, {"hop": 5, "between_forms": ["B", "B"], "atoms_that_move_A": [["Ru", 3.01]], "Ru_at_the_top": {"height_A": 0.08, "neighbours_A": {"N": [2.01, 2.04, 2.29]}, "next_atom_beyond_those_A": 2.63, "Voronoi_volume_A3": 14.6, "Bader_charge_e": 0.54, "moment_muB": 0.38}, "top_over_its_two_ends_eV": {"r²SCAN": [2.2, 2.2]}, "top_over_the_lowest_form_eV": {"r²SCAN": 2.49}}], "lowest_route_along_[1-100]": {"hops_in_a_repeat": 12, "repeat_A": {"[1-100]": 2.54, "[11-2-6]": 3.24}, "highest_hop": 5, "migration_barrier_eV": {"r²SCAN": 2.49, "PBEsol": 2.55, "RPBE": 2.21}}, "lowest_route_along_[11-2-6]": {"hops_in_a_repeat": 14, "repeat_A": {"[1-100]": 0.0, "[11-2-6]": 6.47}, "highest_hop": 4, "migration_barrier_eV": {"r²SCAN": 2.34, "PBEsol": 2.41, "RPBE": 2.1}}}], "result": {"in the perfect crystal": {"migration_barrier_eV": {"r²SCAN": 3.57, "PBEsol": 3.88, "RPBE": 3.59}}, "along [1-100]": {"migration_barrier_eV": {"r²SCAN": 2.49, "PBEsol": 2.55, "RPBE": 2.21}}, "along [11-2-6]": {"migration_barrier_eV": {"r²SCAN": 2.34, "PBEsol": 2.41, "RPBE": 2.1}}, "segregation_energy_eV_negative_if_bound": {"r²SCAN": -1.61, "PBEsol": -1.45, "RPBE": -1.25}, "easiest_top_over_the_lowest_state_in_the_perfect_crystal_eV": {"r²SCAN": 0.73, "PBEsol": 0.96, "RPBE": 0.85}, "easiest_direction_less_the_perfect_crystal_eV": {"r²SCAN": -1.23, "PBEsol": -1.47, "RPBE": -1.49}, "agreement": "The methods agree on the sign. In r²SCAN, PBEsol and RPBE the migration barrier is lower along the boundary. They span 0.26 eV, or 17% of the largest.", "with_the_segregation_energy_counted": {"about": "That difference plus the segregation energy is the change in the activation energy of the flux that this defect carries, while it's dilute and in equilibrium with the perfect crystal. A strongly bound one soon fills its sites, and then gains less. Another defect may carry more.", "easiest_direction_less_the_perfect_crystal_eV": {"r²SCAN": -2.84, "PBEsol": -2.92, "RPBE": -2.75}, "agreement": "The methods agree on the sign. In r²SCAN, PBEsol and RPBE that flux has a lower activation energy along the boundary. They span 0.17 eV, or 6% of the largest."}, "log10_rates": {"about": "The common logarithm of (kT/h) exp(−E/kT), per second, with that migration barrier as E. The prefactor is assumed, and entropies and correlation are left out, so it may be off by a few powers of ten. It's for a defect that is already there.", "at_100_C": {"easiest direction": {"r²SCAN": -18.7, "PBEsol": -19.7, "RPBE": -15.5, "spread": 4.2}, "perfect crystal": {"r²SCAN": -35.3, "PBEsol": -39.5, "RPBE": -35.6, "spread": 4.2}}, "at_400_C": {"easiest direction": {"r²SCAN": -4.4, "PBEsol": -4.9, "RPBE": -2.6, "spread": 2.3}, "perfect crystal": {"r²SCAN": -13.6, "PBEsol": -15.9, "RPBE": -13.7, "spread": 2.3}}}}, "structures": {"of": "Ru in place of Ta, with one Ta vacancy, at the boundary, relaxed in r²SCAN", "cell_A": [[5.0862, 6.4738, 0.0], [-5.0862, 6.4738, 0.0], [0.0, 0.0, 29.3503]], "boundary_at_z_A": 14.68, "symbols": "N N N N N N N N N N N N Ta Ta Ta Ta Ta Ta Ta Ta N N N N N N N N N N N N N N N N N N N N N N N N N N N N N N N N N N N N N N N N N N N N N N N N N N N N N N N N N N N N N N N N N N N N N N N N N N N N Ta Ta Ta Ta Ta Ta Ta Ta Ta Ta Ta Ta Ta Ta Ta Ta Ta Ta Ta Ta Ta Ta Ta Ta Ta Ta Ta Ta Ta Ta Ta Ta Ta Ta Ta Ta Ta Ta Ta Ta Ta Ta Ta Ta Ta Ta Ta Ta Ta Ta Ta Ta Ta Ta Ta Ta Ta Ta Ta Ta Ta Ta Ta Ta Ta Ta Ta Ta Ta Ta Ta Ta Ta Ta Ta Ta Ta Ta Ru", "lowest_form_A": [[0.0, 4.42, 0.0], [-0.19, 1.8, 1.52], [0.19, 1.8, 27.83], [-2.54, 7.65, 0.0], [-2.73, 5.04, 1.52], [-2.36, 5.04, 27.83], [2.54, 7.65, 0.0], [2.36, 5.04, 1.52], [2.73, 5.04, 27.83], [-0.0, 10.89, 0.0], [-0.19, 8.28, 1.52], [0.19, 8.28, 27.83], [1.46, 3.14, 0.83], [-1.46, 3.14, 28.52], [-1.08, 6.38, 0.83], [-4.0, 6.38, 28.52], [4.0, 6.38, 0.83], [1.08, 6.38, 28.52], [1.46, 9.62, 0.83], [-1.46, 9.62, 28.52], [-0.18, 5.74, 2.75], [-0.18, 3.16, 4.08], [-0.17, 0.58, 5.38], [-0.17, 4.48, 6.69], [-0.17, 1.9, 8.01], [-0.16, 5.79, 9.32], [-0.17, 3.22, 10.64], [-0.27, 0.72, 11.91], [-0.28, 4.63, 13.18], [0.01, 2.07, 14.69], [0.14, 4.78, 16.2], [0.19, 0.8, 17.38], [0.18, 3.36, 18.71], [0.17, 5.92, 20.03], [0.17, 2.01, 21.34], [0.17, 4.57, 22.65], [0.17, 0.65, 23.96], [0.18, 3.21, 25.27], [0.18, 5.77, 26.6], [-2.73, 8.98, 2.75], [-2.72, 6.4, 4.08], [-2.72, 3.82, 5.38], [-2.71, 7.72, 6.69], [-2.72, 5.13, 8.0], [-2.72, 9.02, 9.33], [-2.67, 6.46, 10.53], [-2.68, 3.82, 11.9], [-2.64, 7.84, 13.2], [-2.45, 5.3, 14.88], [-2.38, 8.01, 16.17], [-2.37, 4.04, 17.42], [-2.37, 6.6, 18.73], [-2.38, 9.16, 20.03], [-2.38, 5.24, 21.34], [-2.37, 7.81, 22.65], [-2.37, 3.89, 23.97], [-2.37, 6.45, 25.27], [-2.36, 9.01, 26.6], [2.36, 8.98, 2.75], [2.37, 6.4, 4.08], [2.37, 3.82, 5.39], [2.37, 7.72, 6.7], [2.37, 5.13, 8.02], [2.36, 9.04, 9.32], [2.35, 6.45, 10.64], [2.38, 3.85, 11.86], [2.37, 7.83, 13.22], [2.6, 5.41, 14.79], [2.71, 8.03, 16.2], [2.71, 4.04, 17.38], [2.71, 6.6, 18.72], [2.71, 9.16, 20.04], [2.71, 5.24, 21.34], [2.71, 7.81, 22.66], [2.71, 3.89, 23.96], [2.72, 6.45, 25.27], [2.73, 9.01, 26.6], [-0.18, 12.22, 2.75], [-0.18, 9.64, 4.08], [-0.17, 7.06, 5.38], [-0.17, 10.95, 6.7], [-0.17, 8.38, 8.01], [-0.16, 12.27, 9.33], [-0.16, 9.72, 10.63], [-0.17, 7.12, 11.95], [-0.36, 11.07, 13.2], [0.03, 8.67, 14.66], [0.16, 11.21, 16.16], [0.17, 7.28, 17.39], [0.17, 9.84, 18.72], [0.17, 12.4, 20.03], [0.17, 8.48, 21.34], [0.17, 11.04, 22.65], [0.17, 7.12, 23.96], [0.18, 9.68, 25.27], [0.18, 12.25, 26.6], [-1.03, 3.79, 2.08], [1.52, 4.46, 3.42], [-1.02, 5.11, 4.73], [-1.02, 2.53, 6.04], [1.52, 3.18, 7.36], [-1.02, 3.84, 8.67], [-1.03, 1.28, 9.98], [1.54, 1.81, 11.33], [-1.05, 2.62, 12.63], [-1.46, 3.4, 15.47], [1.0, 2.76, 16.68], [-1.53, 2.08, 18.07], [1.02, 1.4, 19.37], [1.02, 3.96, 20.68], [-1.53, 3.29, 22.0], [1.02, 2.61, 23.31], [1.02, 5.17, 24.62], [-1.52, 4.5, 25.93], [1.03, 3.81, 27.27], [-3.57, 7.03, 2.08], [-1.02, 7.7, 3.42], [-3.56, 8.35, 4.73], [-3.56, 5.77, 6.04], [-1.01, 6.42, 7.35], [-3.55, 7.08, 8.66], [-3.54, 4.52, 10.0], [-1.04, 5.16, 11.26], [-1.15, 6.48, 13.85], [-3.99, 6.62, 15.46], [-1.52, 5.99, 16.77], [-4.08, 5.31, 18.06], [-1.53, 4.64, 19.38], [-1.53, 7.2, 20.68], [-4.07, 6.52, 22.0], [-1.53, 5.85, 23.31], [-1.52, 8.41, 24.62], [-4.07, 7.74, 25.93], [-1.51, 7.05, 27.27], [1.51, 7.03, 2.08], [4.07, 7.7, 3.42], [1.52, 8.35, 4.73], [1.53, 5.77, 6.04], [4.07, 6.43, 7.35], [1.52, 7.08, 8.67], [1.52, 4.49, 9.99], [4.06, 5.19, 11.28], [1.5, 5.81, 12.65], [4.07, 6.47, 13.79], [1.1, 6.7, 15.45], [3.56, 6.0, 16.73], [1.01, 5.31, 18.06], [3.56, 4.64, 19.37], [3.56, 7.2, 20.68], [1.02, 6.52, 22.0], [3.56, 5.85, 23.31], [3.56, 8.41, 24.62], [1.02, 7.74, 25.93], [3.57, 7.05, 27.27], [-1.03, 10.26, 2.08], [1.52, 10.93, 3.42], [-1.02, 11.58, 4.73], [-1.02, 9.01, 6.04], [1.52, 9.66, 7.36], [-1.01, 10.32, 8.67], [-1.01, 7.74, 9.96], [1.53, 8.41, 11.32], [-1.05, 9.1, 12.59], [1.41, 10.08, 13.79], [-1.52, 9.89, 15.43], [1.01, 9.25, 16.71], [-1.54, 8.56, 18.06], [1.01, 7.88, 19.37], [1.01, 10.44, 20.69], [-1.53, 9.76, 22.0], [1.02, 9.09, 23.31], [1.02, 11.64, 24.62], [-1.52, 10.97, 25.93], [1.03, 10.28, 27.27], [1.5, 3.19, 13.7]], "top_of_the_easiest_route_A": [[0.0, 4.42, 0.0], [-0.19, 1.8, 1.52], [0.19, 1.8, 27.83], [-2.54, 7.65, 0.0], [-2.73, 5.04, 1.52], [-2.36, 5.04, 27.83], [2.54, 7.65, 0.0], [2.36, 5.04, 1.52], [2.73, 5.04, 27.83], [0.0, 10.89, 0.0], [-0.19, 8.28, 1.52], [0.19, 8.28, 27.83], [1.46, 3.14, 0.83], [-1.46, 3.14, 28.52], [-1.08, 6.38, 0.83], [-4.0, 6.38, 28.52], [4.0, 6.38, 0.83], [1.08, 6.38, 28.52], [1.46, 9.62, 0.83], [-1.46, 9.62, 28.52], [-0.16, 5.74, 2.74], [-0.14, 3.16, 4.07], [-0.12, 0.57, 5.37], [-0.1, 4.46, 6.68], [-0.09, 1.88, 7.99], [-0.06, 5.78, 9.28], [-0.06, 3.19, 10.59], [-0.06, 0.63, 11.91], [0.17, 4.33, 12.98], [0.15, 1.96, 14.64], [0.06, 4.86, 16.07], [0.05, 0.86, 17.4], [0.05, 3.39, 18.68], [0.08, 5.94, 20.05], [0.08, 2.03, 21.35], [0.1, 4.58, 22.67], [0.12, 0.66, 23.98], [0.14, 3.22, 25.28], [0.16, 5.78, 26.6], [-2.7, 8.98, 2.74], [-2.68, 6.39, 4.07], [-2.66, 3.81, 5.37], [-2.64, 7.7, 6.68], [-2.63, 5.12, 7.99], [-2.61, 9.01, 9.29], [-2.6, 6.42, 10.6], [-2.59, 3.86, 11.93], [-2.55, 7.75, 13.07], [-2.82, 5.19, 14.72], [-2.5, 8.03, 16.24], [-2.54, 4.09, 17.57], [-2.49, 6.63, 18.77], [-2.48, 9.18, 20.04], [-2.46, 5.26, 21.37], [-2.44, 7.82, 22.67], [-2.42, 3.9, 23.98], [-2.4, 6.46, 25.28], [-2.38, 9.01, 26.6], [2.38, 8.98, 2.74], [2.4, 6.39, 4.07], [2.43, 3.81, 5.37], [2.44, 7.7, 6.68], [2.46, 5.12, 7.99], [2.47, 9.02, 9.31], [2.48, 6.44, 10.61], [2.56, 3.83, 11.85], [2.48, 7.83, 13.2], [2.63, 5.44, 14.79], [2.51, 8.04, 16.25], [2.6, 4.06, 17.38], [2.61, 6.63, 18.74], [2.62, 9.18, 20.06], [2.62, 5.26, 21.36], [2.64, 7.82, 22.67], [2.66, 3.9, 23.98], [2.68, 6.46, 25.28], [2.71, 9.01, 26.61], [-0.16, 12.21, 2.74], [-0.14, 9.63, 4.07], [-0.12, 7.04, 5.37], [-0.1, 10.94, 6.68], [-0.08, 8.36, 7.99], [-0.07, 12.25, 9.3], [-0.06, 9.66, 10.62], [-0.01, 7.12, 11.84], [-0.07, 11.02, 13.16], [0.1, 8.71, 14.87], [0.04, 11.25, 16.27], [0.04, 7.3, 17.42], [0.04, 9.85, 18.78], [0.06, 12.43, 20.07], [0.08, 8.49, 21.37], [0.1, 11.06, 22.68], [0.12, 7.13, 23.98], [0.14, 9.69, 25.28], [0.16, 12.25, 26.6], [-1.02, 3.79, 2.08], [1.55, 4.46, 3.41], [-0.97, 5.1, 4.72], [-0.96, 2.52, 6.03], [1.6, 3.17, 7.34], [-0.92, 3.83, 8.65], [-0.91, 1.25, 9.96], [1.67, 1.88, 11.24], [-0.88, 2.57, 12.63], [0.83, 2.79, 16.55], [-1.66, 2.13, 18.05], [0.89, 1.44, 19.37], [0.92, 3.98, 20.69], [-1.6, 3.3, 22.02], [0.96, 2.62, 23.32], [0.97, 5.18, 24.63], [-1.55, 4.51, 25.94], [1.01, 3.81, 27.27], [-3.56, 7.03, 2.08], [-0.99, 7.69, 3.41], [-3.52, 8.34, 4.72], [-3.5, 5.76, 6.03], [-0.94, 6.41, 7.34], [-3.47, 7.06, 8.64], [-3.45, 4.49, 9.97], [-0.88, 5.14, 11.25], [-3.43, 5.82, 12.64], [-0.92, 5.31, 14.23], [-4.06, 6.61, 15.54], [-1.66, 5.94, 16.84], [-4.2, 5.34, 18.14], [-1.64, 4.66, 19.42], [-1.62, 7.22, 20.7], [-4.15, 6.54, 22.01], [-1.59, 5.86, 23.32], [-1.57, 8.42, 24.63], [-4.1, 7.74, 25.94], [-1.53, 7.05, 27.28], [1.52, 7.03, 2.08], [4.1, 7.69, 3.41], [1.57, 8.34, 4.72], [1.59, 5.76, 6.03], [4.15, 6.41, 7.34], [1.62, 7.07, 8.65], [1.64, 4.48, 9.96], [4.19, 5.13, 11.28], [1.63, 5.8, 12.62], [4.11, 6.47, 13.82], [1.02, 6.76, 15.47], [3.45, 6.03, 16.75], [0.89, 5.34, 18.03], [3.44, 4.66, 19.39], [3.46, 7.22, 20.7], [0.94, 6.54, 22.01], [3.5, 5.86, 23.32], [3.52, 8.42, 24.63], [0.99, 7.74, 25.94], [3.56, 7.05, 27.28], [-1.02, 10.26, 2.08], [1.55, 10.93, 3.41], [-0.97, 11.58, 4.72], [-0.96, 8.99, 6.03], [1.6, 9.65, 7.34], [-0.92, 10.3, 8.65], [-0.89, 7.72, 9.95], [1.64, 8.38, 11.28], [-0.93, 8.96, 12.61], [1.63, 9.69, 13.9], [-1.56, 9.87, 15.5], [0.92, 9.28, 16.84], [-1.67, 8.57, 18.09], [0.91, 7.89, 19.4], [0.92, 10.45, 20.72], [-1.61, 9.78, 22.01], [0.96, 9.1, 23.32], [0.97, 11.65, 24.63], [-1.55, 10.98, 25.94], [1.01, 10.29, 27.28], [1.67, 3.08, 13.66]]}, "notes_on_the_results": {"doubts": ["For Ru in place of Ta, with one Ta vacancy, in the perfect crystal: the final single point at its highest point in any direction is magnetic, which lowers it by 0.06 eV in r²SCAN, and it wasn't relaxed in that state."]}, "run_times": ["search for forms and paths on the learned potential PET-MAD, 2 runs (127 to 175 atoms): 17 to 2,883 s each on 16 vCPUs (AMD EPYC).", "r²SCAN relaxations of forms, paths and saddles in the DFT code, 15 runs (127 to 175 atoms): 12 to 212 s each on one H100.", "force constants on the learned potential PET-MAD, from which DFT's optimiser starts, 13 runs (127 to 175 atoms): 44 to 299 s each on 8 vCPUs (AMD EPYC, AMD EPYC 9755, Intel Xeon).", "search for forms and paths on the learned potential PET-MAD, 12 runs (127 to 175 atoms): 1 to 3,060 s each on 8 vCPUs (AMD EPYC, AMD EPYC 9755, Intel Xeon).", "r²SCAN single point, with a search for lower electronic states, in the DFT code, 19 runs (127 to 432 atoms): 43 to 246 s each on one H100.", "PBEsol stresses of the perfect crystal, for its lattice, in the DFT code (2 atoms): 7 s on 16 vCPUs (AMD EPYC).", "PBEsol single point, with a search for lower electronic states, in the DFT code, 6 runs (127 to 175 atoms): 27 to 42 s each on one H100.", "RPBE stresses of the perfect crystal, for its lattice, in the DFT code (2 atoms): 10 s on 16 vCPUs (AMD EPYC).", "RPBE single point, with a search for lower electronic states, in the DFT code, 6 runs (127 to 175 atoms): 26 to 68 s each on one H100.", "r²SCAN single point, with a search for lower electronic states, in the DFT code, 2 runs (128 to 176 atoms): 491 to 1,154 s each on 16 vCPUs (AMD EPYC, Intel Xeon).", "PBEsol single point, with a search for lower electronic states, in the DFT code, 2 runs (128 to 176 atoms): 308 to 2,085 s each on 16 vCPUs (AMD EPYC, AMD EPYC 9755).", "RPBE single point, with a search for lower electronic states, in the DFT code, 2 runs (128 to 176 atoms): 261 to 969 s each on 16 vCPUs (AMD EPYC, Intel Xeon 6975P-C).", "r²SCAN relaxations of forms, paths and saddles in the DFT code, 12 runs (127 atoms): 748 to 1,805 s each on 8 vCPUs (AMD EPYC 9755).", "r²SCAN relaxation (127 atoms): 567 s on 8 vCPUs (AMD EPYC 9755).", "r²SCAN relaxation (431 atoms): 33 s on one H100."]}